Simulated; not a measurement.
{"formula": "CaHAsO4·2H2O", "space_group": "Cc", "property": "Raman spectrum", "method": {"name": "harmonic modes at Γ, from force constants by displacements in r²SCAN+rVV10, and Born charges and Raman tensors by perturbation theory in r²SCAN, with Placzek's formula for a powder's areas at 532 nm and 300 K, off resonance", "program": "The DFT code, with our own scripts for the modes, their symmetries and their areas", "known_error": "In our tests on 40 insulators, half of 110 measured Raman lines were met within 1.4%, and nine in ten within 7%; the line of largest area was the one that is measured strongest in 8 of 10 crystals (whose spectra we took from memory), and no efficiency was set against a measured one."}, "notes": ["Strongest means of largest area. Widths aren't calculated, and a narrow line may stand taller.", "Only a few kinds of bond are examined in naming a mode's motion, so it may also stretch others.", "Stability away from Γ wasn't calculated.", "The remaining notes are on the crystal's structure and ground state.", "The gap in r²SCAN+rVV10 is typically 20 to 30% too narrow, by our tests."], "caution": "Some of these results are doubtful; see the notes after them.", "values": {"lines_allowed_by_symmetry": 75, "strongest_line_cm-1": 3259, "strongest_line_percent_of_area": 11, "strongest_line_efficiency_1e-9_per_cm_per_sr": 43, "total_efficiency_1e-9_per_cm_per_sr": 400, "lines": [{"frequency_cm-1": 87, "symmetry": "A″", "area_percent_of_strongest": 4, "kinetic_energy_and_motion": "O 82%"}, {"frequency_cm-1": 97, "symmetry": "A′", "area_percent_of_strongest": 5, "kinetic_energy_and_motion": "O 90%; shifts H₂O groups"}, {"frequency_cm-1": 103, "symmetry": "A′", "area_percent_of_strongest": "<1", "kinetic_energy_and_motion": "O 89%; turns HAsO₄ groups"}, {"frequency_cm-1": 104, "symmetry": "A″", "area_percent_of_strongest": "<1", "kinetic_energy_and_motion": "O 55%, As 23%, Ca 18%"}, {"frequency_cm-1": 118, "symmetry": "A″", "area_percent_of_strongest": "<1", "kinetic_energy_and_motion": "O 77%; shifts H₂O groups"}, {"frequency_cm-1": 120, "symmetry": "A′", "area_percent_of_strongest": 2, "kinetic_energy_and_motion": "O 51%, As 29%, Ca 17%"}, {"frequency_cm-1": 129, "symmetry": "A″", "area_percent_of_strongest": 5, "kinetic_energy_and_motion": "O 69%, As 24%"}, {"frequency_cm-1": 138, "symmetry": "A′", "area_percent_of_strongest": 1, "kinetic_energy_and_motion": "O 68%, As 18%; shifts H₂O groups"}, {"frequency_cm-1": 142, "symmetry": "A″", "area_percent_of_strongest": 1, "kinetic_energy_and_motion": "O 69%, Ca 20%"}, {"frequency_cm-1": 160, "symmetry": "A′", "area_percent_of_strongest": 2, "kinetic_energy_and_motion": "O 75%, Ca 19%"}, {"frequency_cm-1": 163, "symmetry": "A″", "area_percent_of_strongest": 5, "kinetic_energy_and_motion": "O 45%, As 27%, Ca 26%"}, {"frequency_cm-1": 181, "symmetry": "A′", "area_percent_of_strongest": 3, "kinetic_energy_and_motion": "O 59%, Ca 27%"}, {"frequency_cm-1": 185, "symmetry": "A″", "area_percent_of_strongest": 4, "kinetic_energy_and_motion": "O 80%, Ca 17%; turns HAsO₄ groups"}, {"frequency_cm-1": 193, "symmetry": "A″", "area_percent_of_strongest": 4, "kinetic_energy_and_motion": "Ca 51%, O 30%, As 17%"}, {"frequency_cm-1": 194, "symmetry": "A′", "area_percent_of_strongest": 6, "kinetic_energy_and_motion": "O 74%; shifts H₂O groups"}, {"frequency_cm-1": 200, "symmetry": "A″", "area_percent_of_strongest": 2, "kinetic_energy_and_motion": "O 80%; shifts H₂O groups"}, {"frequency_cm-1": 211, "symmetry": "A′", "area_percent_of_strongest": 8, "kinetic_energy_and_motion": "Ca 48%, O 40%"}, {"frequency_cm-1": 215, "symmetry": "A″", "area_percent_of_strongest": "<1", "kinetic_energy_and_motion": "O 73%, Ca 17%"}, {"frequency_cm-1": 217, "symmetry": "A′", "area_percent_of_strongest": 2, "kinetic_energy_and_motion": "O 61%, Ca 24%"}, {"frequency_cm-1": 226, "symmetry": "A″", "area_percent_of_strongest": "<1", "kinetic_energy_and_motion": "O 50%, Ca 32%"}, {"frequency_cm-1": 247, "symmetry": "A′", "area_percent_of_strongest": 3, "kinetic_energy_and_motion": "O 70%, Ca 24%"}, {"frequency_cm-1": 264, "symmetry": "A′", "area_percent_of_strongest": 3, "kinetic_energy_and_motion": "O 71%, Ca 23%"}, {"frequency_cm-1": 264, "symmetry": "A″", "area_percent_of_strongest": 2, "kinetic_energy_and_motion": "O 78%"}, {"frequency_cm-1": 280, "symmetry": "A′", "area_percent_of_strongest": 13, "kinetic_energy_and_motion": "O 77%; shifts H₂O groups"}, {"frequency_cm-1": 289, "symmetry": "A″", "area_percent_of_strongest": 4, "kinetic_energy_and_motion": "O 64%, Ca 24%"}, {"frequency_cm-1": 294, "symmetry": "A′", "area_percent_of_strongest": 31, "kinetic_energy_and_motion": "O 87%; bends HAsO₄ groups"}, {"frequency_cm-1": 317, "symmetry": "A′", "area_percent_of_strongest": 17, "kinetic_energy_and_motion": "O 82%; bends HAsO₄ groups"}, {"frequency_cm-1": 337, "symmetry": "A′", "area_percent_of_strongest": 11, "kinetic_energy_and_motion": "O 78%; bends HAsO₄ groups"}, {"frequency_cm-1": 337, "symmetry": "A″", "area_percent_of_strongest": 11, "kinetic_energy_and_motion": "O 76%, Ca 16%"}, {"frequency_cm-1": 354, "symmetry": "A″", "area_percent_of_strongest": 4, "kinetic_energy_and_motion": "O 82%, As 16%; bends HAsO₄ groups"}, {"frequency_cm-1": 368, "symmetry": "A″", "area_percent_of_strongest": 7, "kinetic_energy_and_motion": "O 75%"}, {"frequency_cm-1": 375, "symmetry": "A′", "area_percent_of_strongest": 12, "kinetic_energy_and_motion": "O 79%; bends HAsO₄ groups"}, {"frequency_cm-1": 385, "symmetry": "A′", "area_percent_of_strongest": 8, "kinetic_energy_and_motion": "O 75%"}, {"frequency_cm-1": 401, "symmetry": "A″", "area_percent_of_strongest": 11, "kinetic_energy_and_motion": "O 85%; bends HAsO₄ groups"}, {"frequency_cm-1": 418, "symmetry": "A″", "area_percent_of_strongest": 3, "kinetic_energy_and_motion": "O 89%; bends HAsO₄ groups"}, {"frequency_cm-1": 420, "symmetry": "A′", "area_percent_of_strongest": 3, "kinetic_energy_and_motion": "O 70%, As 21%; bends HAsO₄ groups"}, {"frequency_cm-1": 450, "symmetry": "A″", "area_percent_of_strongest": 11, "kinetic_energy_and_motion": "O 83%; bends HAsO₄ groups"}, {"frequency_cm-1": 494, "symmetry": "A′", "area_percent_of_strongest": "<1", "kinetic_energy_and_motion": "H 94%; turns H₂O groups"}, {"frequency_cm-1": 532, "symmetry": "A″", "area_percent_of_strongest": "<1", "kinetic_energy_and_motion": "H 98%; turns H₂O groups"}, {"frequency_cm-1": 572, "symmetry": "A′", "area_percent_of_strongest": 3, "kinetic_energy_and_motion": "H 93%; turns H₂O groups"}, {"frequency_cm-1": 588, "symmetry": "A″", "area_percent_of_strongest": "<1", "kinetic_energy_and_motion": "H 96%; turns H₂O groups"}, {"frequency_cm-1": 626, "symmetry": "A′", "area_percent_of_strongest": 6, "kinetic_energy_and_motion": "H 94%; turns H₂O groups"}, {"frequency_cm-1": 662, "symmetry": "A″", "area_percent_of_strongest": 2, "kinetic_energy_and_motion": "H 82%, O 16%; turns H₂O groups"}, {"frequency_cm-1": 690, "symmetry": "A″", "area_percent_of_strongest": 2, "kinetic_energy_and_motion": "H 73%, O 24%; turns H₂O groups"}, {"frequency_cm-1": 690, "symmetry": "A′", "area_percent_of_strongest": 43, "kinetic_energy_and_motion": "O 77%; stretches As–O"}, {"frequency_cm-1": 700, "symmetry": "A″", "area_percent_of_strongest": 10, "kinetic_energy_and_motion": "O 53%, H 36%; stretches As–O"}, {"frequency_cm-1": 725, "symmetry": "A′", "area_percent_of_strongest": 2, "kinetic_energy_and_motion": "H 88%; turns H₂O groups"}, {"frequency_cm-1": 820, "symmetry": "A′", "area_percent_of_strongest": 45, "kinetic_energy_and_motion": "O 73%, As 15%; stretches As–O"}, {"frequency_cm-1": 827, "symmetry": "A″", "area_percent_of_strongest": 16, "kinetic_energy_and_motion": "O 57%, H 29%; stretches As–O antisymmetrically"}, {"frequency_cm-1": 834, "symmetry": "A″", "area_percent_of_strongest": 9, "kinetic_energy_and_motion": "O 61%, H 33%; stretches As–O"}, {"frequency_cm-1": 841, "symmetry": "A′", "area_percent_of_strongest": 11, "kinetic_energy_and_motion": "H 90%; turns H₂O groups"}, {"frequency_cm-1": 851, "symmetry": "A″", "area_percent_of_strongest": 21, "kinetic_energy_and_motion": "H 54%, O 40%; turns H₂O groups"}, {"frequency_cm-1": 854, "symmetry": "A′", "area_percent_of_strongest": 59, "kinetic_energy_and_motion": "O 76%, H 16%; stretches As–O"}, {"frequency_cm-1": 880, "symmetry": "A′", "area_percent_of_strongest": 47, "kinetic_energy_and_motion": "H 56%, O 41%"}, {"frequency_cm-1": 887, "symmetry": "A″", "area_percent_of_strongest": 11, "kinetic_energy_and_motion": "O 79%, As 17%; stretches As–O antisymmetrically"}, {"frequency_cm-1": 896, "symmetry": "A′", "area_percent_of_strongest": 9, "kinetic_energy_and_motion": "H 68%, O 26%; turns H₂O groups"}, {"frequency_cm-1": 898, "symmetry": "A″", "area_percent_of_strongest": 5, "kinetic_energy_and_motion": "H 83%, O 16%; bends HAsO₄ groups"}, {"frequency_cm-1": 906, "symmetry": "A″", "area_percent_of_strongest": 2, "kinetic_energy_and_motion": "H 86%; turns H₂O groups"}, {"frequency_cm-1": 907, "symmetry": "A′", "area_percent_of_strongest": 5, "kinetic_energy_and_motion": "H 50%, O 38%"}, {"frequency_cm-1": 1214, "symmetry": "A″", "area_percent_of_strongest": 4, "kinetic_energy_and_motion": "H 92%; bends HAsO₄ groups"}, {"frequency_cm-1": 1229, "symmetry": "A′", "area_percent_of_strongest": 1, "kinetic_energy_and_motion": "H 91%; bends HAsO₄ groups"}, {"frequency_cm-1": 1636, "symmetry": "A′", "area_percent_of_strongest": "<1", "kinetic_energy_and_motion": "H 93%; bends H₂O groups"}, {"frequency_cm-1": 1667, "symmetry": "A″", "area_percent_of_strongest": "<1", "kinetic_energy_and_motion": "H 94%; bends H₂O groups"}, {"frequency_cm-1": 1678, "symmetry": "A′", "area_percent_of_strongest": 1, "kinetic_energy_and_motion": "H 93%; bends H₂O groups"}, {"frequency_cm-1": 1712, "symmetry": "A″", "area_percent_of_strongest": "<1", "kinetic_energy_and_motion": "H 94%; bends H₂O groups"}, {"frequency_cm-1": 3002, "symmetry": "A′", "area_percent_of_strongest": 59, "kinetic_energy_and_motion": "H 93%; stretches O–H"}, {"frequency_cm-1": 3031, "symmetry": "A″", "area_percent_of_strongest": 19, "kinetic_energy_and_motion": "H 94%; stretches O–H"}, {"frequency_cm-1": 3259, "symmetry": "A′", "area_percent_of_strongest": 100, "kinetic_energy_and_motion": "H 92%; stretches O–H antisymmetrically"}, {"frequency_cm-1": 3273, "symmetry": "A″", "area_percent_of_strongest": 11, "kinetic_energy_and_motion": "H 96%; stretches O–H symmetrically"}, {"frequency_cm-1": 3312, "symmetry": "A′", "area_percent_of_strongest": 89, "kinetic_energy_and_motion": "H 96%; stretches O–H symmetrically"}, {"frequency_cm-1": 3338, "symmetry": "A″", "area_percent_of_strongest": 5, "kinetic_energy_and_motion": "H 92%; stretches O–H antisymmetrically"}, {"frequency_cm-1": 3519, "symmetry": "A′", "area_percent_of_strongest": 82, "kinetic_energy_and_motion": "H 96%; stretches O–H symmetrically"}, {"frequency_cm-1": 3526, "symmetry": "A″", "area_percent_of_strongest": 7, "kinetic_energy_and_motion": "H 96%; stretches O–H symmetrically"}, {"frequency_cm-1": 3568, "symmetry": "A′", "area_percent_of_strongest": 27, "kinetic_energy_and_motion": "H 93%; stretches O–H antisymmetrically"}, {"frequency_cm-1": 3575, "symmetry": "A″", "area_percent_of_strongest": 4, "kinetic_energy_and_motion": "H 93%; stretches O–H antisymmetrically"}], "optical_modes_by_where_symmetry_allows_them": {"Raman and infrared": "37A′ + 38A″"}, "mean_electronic_permittivity": 2.61}, "structure": {"cell": {"a": 6.506, "b": 15.32, "c": 5.922, "beta": 121.09}, "sites": [["Ca", "4a", 0, 0.1714, 0], ["H", "4a", 0.0929, 0.4337, 0.1073], ["H", "4a", 0.2487, 0.0095, 0.3468], ["H", "4a", 0.2353, 0.085, 0.5176], ["H", "4a", 0.2625, 0.4899, 0.7695], ["H", "4a", 0.2982, 0.3344, 0.9051], ["As", "4a", 0.4806, 0.1753, 0.9844], ["O", "4a", 0.0878, 0.2792, 0.3113], ["O", "4a", 0.2363, 0.374, 0.7485], ["O", "4a", 0.2505, 0.0737, 0.3628], ["O", "4a", 0.2514, 0.4466, 0.2585], ["O", "4a", 0.2633, 0.1012, 0.8289], ["O", "4a", 0.374, 0.2494, 0.109]], "relaxed_in": "r²SCAN+rVV10", "starting_structure": "a measured one from the Crystallography Open Database"}, "ground_state": {"method": "r²SCAN+rVV10", "program": "dft", "energy_above_hull_meV_per_atom": 1, "magnetic_order": "none"}, "notes_on_the_results": {"notes": ["The line at 3312 cm⁻¹ is 89% as strong as the strongest, so a small error could make them change places.", "In the vibration at 3259 cm⁻¹, with the largest move of an atom taken as 0.1 Å, the first-order changes of length include −0.05 to +0.11 Å for O–H (0.97 to 1.00 Å long, and changing most at 0.99).", "For the three strongest lines, the sites with at least 15% of the kinetic energy are: H2 (74%) and H3 (18%) in the A′ line at 3259 cm⁻¹; H3 (75%) and H2 (19%) in the A′ line at 3312 cm⁻¹; H4 (77%) and H1 (18%) in the A′ line at 3519 cm⁻¹. An element's sites are numbered in the structure's order.", "Polar modes are given at their transverse frequencies, with only the Raman area that is scattered within about 15 cm⁻¹ of those. Their longitudinal and oblique waves scatter at other frequencies, up to 3604 cm⁻¹, and are left out of the lines, the total and the shares.", "The remaining notes are on the crystal's structure and ground state.", "Learned potentials relaxed some other structures of this formula and put them higher, and DFT didn't calculate them, so one may still be lower."]}, "run_times": {"this_property": ["r²SCAN+rVV10 finite-difference Γ-point phonons with their ground state (26 atoms, 40 k-points): 3.3 min on 16 vCPUs (AMD EPYC).", "r²SCAN DFPT permittivity and Born charges with their ground state (26 atoms, 40 k-points, further k-points of its own for the field's response): 18 s on 16 vCPUs (AMD EPYC).", "r²SCAN DFPT Raman tensors and χ⁽²⁾ with their ground state (26 atoms, 3×3×3 k-mesh, 4×4×4 k-mesh for the density and further k-points of its own for the field's response): 54 s on 16 vCPUs (AMD EPYC).", "Together these used 72 vCPU-minutes."]}}